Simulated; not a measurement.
{"formula": "HoCuS2", "space_group": "Pnma", "property": "point defect", "of": {"defect": "Mg on Ho's site"}, "method": {"name": "HSE06 supercell at one k-point, with the atoms held where r²SCAN left them after a search in PBEsol, and corrected for its size", "program": "VASP 6.6.1, with our DFT code for the band gap and the permittivities, and pydefect 0.10.1 for the correction"}, "notes": ["Charges from +1 to −1 were calculated, in a supercell of 64 atoms whose images lie 10.0 Å apart. There, at one mean-value k-point, away from Γ, VASP relaxed nine defect structures with PBEsol, and then, with r²SCAN, the best at each charge that the defect held. A relaxation stops, often at its first step in the second functional, once it is predicted to gain under 4 meV more in the first or 8 meV in the second, and that gain is counted. One that runs out of steps may have up to 50 meV left. The size correction (after Kumagai and Oba) uses a static permittivity of 13.4 to 16.3 by axis.", "Only the nearest neighbours are listed, so longer bonds may be left out.", "The remaining notes are on the crystal's structure and ground state.", "Ho is calculated as trivalent, with its 4f electrons held in the core, so their moment and levels are left out. Its PAW file is pslibrary's, regenerated with an added f projector that was set by agreement with VASP.", "r²SCAN puts Cu's and Ag's filled d levels too high, so such a compound's gap is typically 0.6 to 1.1 eV too narrow, and can close."], "caution": "Some of these results are doubtful; see the notes after them.", "structure": {"cell": {"a": 13.345, "b": 3.925, "c": 6.225}, "sites": [["Ho", "4c", 0.1342, 0.25, 0.0009], ["Cu", "4c", 0.4562, 0.25, 0.1225], ["S", "4c", 0.2965, 0.25, 0.258], ["S", "4c", 0.4606, 0.25, 0.7452]], "relaxed_in": "r²SCAN", "starting_structure": "a measured one from the Crystallography Open Database"}, "values": {"host_band_gap_eV": 2.63, "stable_charges": [0, -1], "transition_levels": [{"charges": "0/-1", "above_valence_band_eV": null, "below_conduction_band_eV": null}]}, "ground_state": {"method": "r²SCAN", "program": "our DFT code", "energy_above_hull_meV_per_atom": 0, "magnetic_order_without_4f_moments": "none"}, "notes_on_the_results": {"notes": ["VASP then ran HSE06 on two of the defect's structures and on the perfect cell, with the atoms held. Those are the states that were stable in r²SCAN or might become so, and the hybrid hasn't tested any other charge. The valence-band top is the perfect cell's highest level, moved by r²SCAN's step from its k-point to the true top, and the gap of 2.6 eV is HSE06's by our DFT code. The 4f electrons of Ho are held in the core, so any band edge, level or trapping that they would bring is left out.", "A carrier is widely spread in the hybrid. In so small a cell its exchange with itself and the size correction then make its level too deep, so that isn't settled. In our tests such acceptors came out 0.15 to 0.35 eV deeper than measured.", "As the Fermi level rises through the gap, the defect's charge goes from 0 to −1. (0/−1) isn't settled, and came out 0.13 eV above the valence-band top and 2.50 eV below the conduction-band bottom. No positive state was found to be stable in the gap.", "Counting from the valence-band top, the study from r²SCAN's energies, in the same gap, has (0/−1) not settled.", "At a charge of −1, it has 6 S at 2.49 to 2.85 Å, where Ho had 6 S at 2.64 to 2.79 Å. At a charge of 0, with one unpaired electron, it has 6 S at 2.51 to 2.88 Å, where Ho had 6 S at 2.64 to 2.79 Å.", "At a charge of 0 a carrier has a wide orbital, which in so small a cell gains up to 0.10 eV too much by exchange with itself, so it may be bound that much less. At a charge of 0 the structure wasn't relaxed in the hybrid, and may spread the hole too far in so polar a crystal, so its level may be deeper.", "HSE06 often makes so wide a gap too narrow, by a few tenths of an eV or, in the widest, by over 2 eV, so levels may lie further from one edge or both than is given, and one just inside the true gap may be missed."], "on_the_method": {"known_error": "Only two deep acceptors' levels were checked, which were 0.06 and 0.13 eV deeper than measured."}}, "run_times": {"this_property": ["Our DFT code, r²SCAN single point (16 atoms, 30 k-points): 13 s on 4 vCPUs (AMD EPYC).", "Our DFT code, HSE06 single point with band energies (16 atoms, 30 k-points, bands at 4 k-points): 3.0 min on 16 vCPUs (AMD EPYC).", "Our DFT code, r²SCAN single point with band energies (16 atoms, 64 k-points, bands at 4 k-points): 20 s on 4 vCPUs (AMD EPYC).", "Our DFT code, r²SCAN DFPT Γ-point phonons, permittivity and Born charges with their ground state (16 atoms, 48 k-points, 384-point k-mesh for the field's response in a reduced basis): 8.2 min on 16 vCPUs (AMD EPYC).", "pydefect, finite-size charge corrections, 13 runs: 2 to 3 s each on 4 vCPUs (AMD EPYC), summing to 29 s.", "Its runs, timed or not, include those on the perfect crystal, and the semilocal search for the defect's structures."]}}